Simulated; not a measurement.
{"material": "monolayer HfS₂ on Ca₂N", "family": "contacts to monolayer semiconductors", "design": {"channel": "HfS2", "contact": "Ca2N", "face": null}, "system": "monolayer HfS₂ on Ca₂N", "channel": "HfS₂", "contact": "Ca₂N", "contact_structure": "rhombohedral", "contact_face": "(0001)", "method": "One unstrained sheet on a slab of the contact, relaxed in r²SCAN+rVV10 by our DFT code, with 0.1 eV of Gaussian smearing, from a structure that the learned potential PET-MAD had chosen and relaxed. The free sheet's HSE06 band edges, with spin–orbit shifts from r²SCAN in VASP, are placed by the electrostatic potential at the sheet's innermost atoms. The values are the cells' weighted mean.", "check_against_measurements": {"summary": "Against published spectra of 18 monolayers on clean conductors (such as those of Bruix et al.), hole barriers were 0.20 eV off (root mean square, and 0.64 at worst), and the change from one channel to another 0.13 eV off, while three monolayer transistors' electron barriers (Xing et al. and Liu et al.) were 0.16 to 0.63 eV under the calculated ones. The change from one contact to another is much less sure: in those spectra it was 0.23 eV off, no better than predicting no change (0.20), and in devices, mostly of thicker flakes that were calculated as one sheet, it was 0.34 eV off against 0.42, a gain that rests on one laboratory's series, with only 5 of 14 large calculated changes measured at half their size or more. One more measured contact gave no result, as its relaxation didn't settle. A later comparison, with one spectrum each of MoSSe, WSSe, PtTe₂, phosphorene, arsenene and PbI₂ (such as that of Sakano et al.), was worse: their hole barriers were 0.38 eV off (0.73 for phosphorene), and a change of channel 0.41 eV, against 0.73 for predicting none. Beyond those, only the dichalcogenides of Mo and W, PtSe₂, InSe and GaSe were compared. The other properties, the metallic compounds and most of the other contacts weren't.", "properties": {"electron barrier": {"bar": "missed, with an error of 0.23 eV in a change of contact in spectra, against 0.20 for predicting no change, though it met the bar in devices and, over all the spectra, for a change of channel", "least_change_taken_as_resolved": "0.45 eV"}, "hole barrier": {"bar": "missed, with an error of 0.23 eV in a change of contact in spectra, against 0.20 for predicting no change, though it met the bar in devices and, over all the spectra, for a change of channel", "least_change_taken_as_resolved": "0.45 eV"}}, "failed": {"a barrier's change between two contacts, against spectra": "an error in a change of 0.23 eV, against a bar of 0.40 and 0.20 for predicting no change, though it beat that against devices"}}, "limits": "This is an ideal, clean and static contact to an undoped sheet, unlike a metal that is evaporated straight onto one. The free sheet's edges are moved rigidly, which leaves out the contact's screening of the gap and the mixing of their states. Barriers read from transistors can be far lower. Only pure Fe, Co and Ni have spin, and no charge density wave is looked for. The sheet can shift one thin slab's work function by up to about 0.3 eV.", "caution": "Some of these results are doubtful; see the notes after them.", "definitions": "The electron barrier is the sheet's conduction edge less the Fermi level, and the hole barrier the Fermi level less its valence edge. The spacing is between the two facing planes of atoms. The work of separation parts the two without letting either relax.", "free_sheet": {"structure": "1T", "lattice_A": [3.633, 3.633], "ionisation_energy_eV": 6.946, "electron_affinity_eV": 4.893}, "values": {"electron_barrier_eV": 0.171, "hole_barrier_eV": 1.882, "work_function_of_slab_underside_eV": 3.587, "vacuum_level_change_on_adding_sheet_eV": 1.357, "rigid_work_of_separation_J_per_m2": 2.18, "spacing_between_outer_planes_A": 2.238}, "cells": [{"contact_thickness": "2 layers", "contact_strains": [0.0148, 0.0148], "area_A2": 11.43, "weight": 0.628, "values": {"electron_barrier_eV": 0.179, "hole_barrier_eV": 1.874, "work_function_of_slab_underside_eV": 3.54, "vacuum_level_change_on_adding_sheet_eV": 1.402, "rigid_work_of_separation_J_per_m2": 2.28, "spacing_between_outer_planes_A": 2.144}, "largest_force_eV_per_A": 0.025, "structure_from_learned_potential": {"cell_A": [[3.633, 0.0, 0.0], [-1.817, 3.146, 0.0], [0.0, 0.0, 27.792]], "symbols": ["Hf", "S", "S", "Ca", "N", "Ca", "Ca", "N", "Ca"], "positions_A": [[1.829, 3.119, 19.39], [1.827, 5.215, 20.792], [3.645, 4.165, 17.824], [0.01, -0.026, 15.684], [0.009, 2.07, 14.427], [1.824, 1.022, 13.226], [0.0, 2.098, 9.48], [1.817, 1.049, 8.182], [0.0, 0.0, 7.0]]}, "structure_after_dft": {"cell_A": [[3.633, 0.0, 0.0], [-1.817, 3.146, 0.0], [0.0, 0.0, 27.792]], "symbols": ["Hf", "S", "S", "Ca", "N", "Ca", "Ca", "N", "Ca"], "positions_A": [[1.827, 3.119, 19.411], [1.827, 5.216, 20.814], [3.643, 4.168, 17.847], [0.009, -0.028, 15.703], [0.009, 2.07, 14.458], [1.826, 1.022, 13.255], [0.0, 2.098, 9.478], [1.817, 1.049, 8.155], [0.0, 0.0, 7.004]]}}, {"contact_thickness": "2 layers", "contact_strains": [-0.025, -0.025], "area_A2": 137.18, "weight": 0.372, "values": {"electron_barrier_eV": 0.157, "hole_barrier_eV": 1.896, "work_function_of_slab_underside_eV": 3.666, "vacuum_level_change_on_adding_sheet_eV": 1.281, "rigid_work_of_separation_J_per_m2": 2.01, "spacing_between_outer_planes_A": 2.395}, "largest_force_eV_per_A": 0.04, "structure_from_learned_potential": {"cell_A": [[0.0, 12.586, 0.0], [-10.9, -6.293, 0.0], [0.0, 0.0, 28.273]], "symbols": ["Hf", "S", "S", "Hf", "S", "S", "Hf", "S", "S", "Hf", "S", "S", "Hf", "S", "S", "Hf", "S", "S", "Hf", "S", "S", "Hf", "S", "S", "Hf", "S", "S", "Hf", "S", "S", "Hf", "S", "S", "Hf", "S", "S", "Ca", "Ca", "Ca", "Ca", "Ca", "Ca", "Ca", "Ca", "Ca", "Ca", "Ca", "Ca", "Ca", "N", "N", "N", "N", "N", "N", "N", "N", "N", "N", "N", "N", "N", "Ca", "Ca", "Ca", "Ca", "Ca", "Ca", "Ca", "Ca", "Ca", "Ca", "Ca", "Ca", "Ca", "Ca", "Ca", "Ca", "Ca", "Ca", "Ca", "Ca", "Ca", "Ca", "Ca", "Ca", "Ca", "Ca", "N", "N", "N", "N", "N", "N", "N", "N", "N", "N", "N", "N", "N", "Ca", "Ca", "Ca", "Ca", "Ca", "Ca", "Ca", "Ca", "Ca", "Ca", "Ca", "Ca", "Ca"], "positions_A": [[-14.965, 4.304, 19.833], [-15.005, 6.393, 21.233], [-13.172, 5.367, 18.23], [-11.348, 4.267, 19.769], [-11.362, 6.347, 21.182], [-9.488, 5.301, 18.232], [-13.208, 7.418, 19.806], [-13.197, 9.478, 21.25], [-11.318, 8.378, 18.287], [-14.987, 10.563, 19.824], [-14.941, 12.646, 21.258], [-13.152, 11.514, 18.246], [-9.497, 7.39, 19.832], [-9.535, 9.468, 21.268], [-7.622, 8.472, 18.361], [-11.371, 10.481, 19.858], [-11.362, 12.615, 21.242], [-9.561, 11.531, 18.372], [-13.147, 13.66, 19.814], [-13.139, 15.798, 21.188], [-11.39, 14.71, 18.239], [-5.815, 7.434, 19.857], [-5.854, 9.529, 21.27], [-4.013, 8.52, 18.285], [-7.708, 10.561, 19.905], [-7.75, 12.682, 21.273], [-5.937, 11.68, 18.37], [-9.575, 13.694, 19.842], [-9.544, 15.828, 21.191], [-7.807, 14.779, 18.299], [-5.956, 13.769, 19.863], [-5.915, 15.848, 21.256], [-4.169, 14.787, 18.25], [-7.694, 16.898, 19.814], [-7.677, 18.964, 21.238], [-5.841, 17.96, 18.245], [-0.008, -0.047, 15.94], [-0.801, 3.397, 15.894], [-3.283, 0.813, 15.935], [-5.827, -1.625, 15.742], [-8.41, -3.922, 15.755], [-1.584, 6.74, 15.942], [-4.133, 4.265, 16.039], [-6.561, 1.801, 15.882], [-9.109, -0.532, 15.735], [-2.474, 10.001, 15.931], [-5.062, 7.599, 15.905], [-7.544, 5.245, 15.947], [-9.93, 2.846, 15.926], [-2.747, 2.817, 14.718], [-3.586, 6.199, 14.726], [-6.086, 3.779, 14.719], [-8.558, 1.394, 14.593], [-0.217, 5.289, 14.613], [-4.424, 9.528, 14.602], [-6.991, 7.157, 14.624], [-9.467, 4.769, 14.656], [-1.039, 8.634, 14.653], [-5.223, 0.348, 14.607], [-7.782, -2.029, 14.504], [-10.347, -4.418, 14.602], [-1.912, -0.604, 14.65], [-1.388, 1.366, 13.395], [-2.216, 4.771, 13.429], [-4.667, 2.347, 13.423], [-7.173, -0.061, 13.264], [-9.784, -2.489, 13.271], [-3.01, 8.101, 13.399], [-5.538, 5.688, 13.434], [-8.023, 3.337, 13.392], [-10.562, 0.938, 13.342], [-3.818, -1.099, 13.344], [-6.376, -3.535, 13.279], [-8.945, 6.668, 13.355], [-0.504, 10.562, 13.403], [-9.502, 4.841, 9.549], [-10.341, -4.357, 9.549], [-1.956, -0.484, 9.549], [-4.472, 9.682, 9.549], [-6.987, 7.261, 9.549], [-0.28, 5.325, 9.549], [-2.795, 2.904, 9.549], [-5.31, 0.484, 9.549], [-7.825, -1.936, 9.549], [-1.118, 8.713, 9.549], [-3.633, 6.293, 9.549], [-6.149, 3.873, 9.549], [-8.664, 1.452, 9.549], [-1.397, 1.452, 8.241], [-2.236, 4.841, 8.241], [-4.751, 2.42, 8.241], [-7.266, 0.0, 8.241], [-9.782, -2.42, 8.241], [-3.074, 8.229, 8.241], [-5.59, 5.809, 8.241], [-8.105, 3.388, 8.241], [-10.62, 0.968, 8.241], [-3.913, -0.968, 8.241], [-6.428, -3.388, 8.241], [-8.943, 6.777, 8.241], [-0.559, 10.65, 8.241], [0.0, 0.0, 7.0], [-0.838, 3.388, 7.0], [-3.354, 0.968, 7.0], [-5.869, -1.452, 7.0], [-8.384, -3.873, 7.0], [-1.677, 6.777, 7.0], [-4.192, 4.357, 7.0], [-6.708, 1.936, 7.0], [-9.223, -0.484, 7.0], [-2.515, 10.166, 7.0], [-5.031, 7.745, 7.0], [-7.546, 5.325, 7.0], [-10.061, 2.904, 7.0]]}, "structure_after_dft": {"cell_A": [[0.0, 12.586, 0.0], [-10.9, -6.293, 0.0], [0.0, 0.0, 28.273]], "symbols": ["Hf", "S", "S", "Hf", "S", "S", "Hf", "S", "S", "Hf", "S", "S", "Hf", "S", "S", "Hf", "S", "S", "Hf", "S", "S", "Hf", "S", "S", "Hf", "S", "S", "Hf", "S", "S", "Hf", "S", "S", "Hf", "S", "S", "Ca", "Ca", "Ca", "Ca", "Ca", "Ca", "Ca", "Ca", "Ca", "Ca", "Ca", "Ca", "Ca", "N", "N", "N", "N", "N", "N", "N", "N", "N", "N", "N", "N", "N", "Ca", "Ca", "Ca", "Ca", "Ca", "Ca", "Ca", "Ca", "Ca", "Ca", "Ca", "Ca", "Ca", "Ca", "Ca", "Ca", "Ca", "Ca", "Ca", "Ca", "Ca", "Ca", "Ca", "Ca", "Ca", "Ca", "N", "N", "N", "N", "N", "N", "N", "N", "N", "N", "N", "N", "N", "Ca", "Ca", "Ca", "Ca", "Ca", "Ca", "Ca", "Ca", "Ca", "Ca", "Ca", "Ca", "Ca"], "positions_A": [[-14.95, 4.301, 19.826], [-15.003, 6.396, 21.237], [-13.18, 5.372, 18.218], [-11.347, 4.268, 19.744], [-11.355, 6.346, 21.185], [-9.482, 5.308, 18.22], [-13.202, 7.409, 19.801], [-13.194, 9.48, 21.255], [-11.323, 8.39, 18.285], [-14.987, 10.562, 19.83], [-14.943, 12.648, 21.261], [-13.158, 11.523, 18.251], [-9.509, 7.38, 19.825], [-9.534, 9.468, 21.271], [-7.624, 8.481, 18.366], [-11.38, 10.485, 19.858], [-11.362, 12.617, 21.245], [-9.553, 11.532, 18.38], [-13.141, 13.67, 19.81], [-13.139, 15.807, 21.191], [-11.386, 14.703, 18.23], [-5.816, 7.424, 19.856], [-5.85, 9.529, 21.272], [-4.019, 8.512, 18.285], [-7.708, 10.558, 19.918], [-7.748, 12.684, 21.276], [-5.944, 11.675, 18.376], [-9.576, 13.708, 19.838], [-9.548, 15.825, 21.193], [-7.796, 14.779, 18.299], [-5.945, 13.772, 19.862], [-5.916, 15.846, 21.259], [-4.162, 14.791, 18.253], [-7.705, 16.897, 19.807], [-7.676, 18.962, 21.24], [-5.843, 17.954, 18.248], [-0.01, -0.046, 15.946], [-0.807, 3.391, 15.885], [-3.29, 0.823, 15.929], [-5.827, -1.609, 15.754], [-8.404, -3.925, 15.767], [-1.593, 6.736, 15.935], [-4.138, 4.268, 16.017], [-6.573, 1.811, 15.871], [-9.122, -0.532, 15.75], [-2.476, 10.005, 15.937], [-5.057, 7.607, 15.895], [-7.54, 5.248, 15.938], [-9.935, 2.848, 15.931], [-2.749, 2.819, 14.704], [-3.589, 6.205, 14.711], [-6.09, 3.784, 14.703], [-8.563, 1.396, 14.602], [-0.22, 5.291, 14.62], [-4.426, 9.537, 14.612], [-6.992, 7.164, 14.628], [-9.468, 4.772, 14.654], [-1.043, 8.637, 14.653], [-5.225, 0.354, 14.613], [-7.784, -2.024, 14.532], [-10.346, -4.416, 14.611], [-1.912, -0.598, 14.651], [-1.383, 1.366, 13.394], [-2.215, 4.775, 13.417], [-4.67, 2.345, 13.411], [-7.179, -0.063, 13.285], [-9.782, -2.488, 13.293], [-3.013, 8.112, 13.396], [-5.544, 5.695, 13.421], [-8.033, 3.335, 13.388], [-10.564, 0.938, 13.354], [-3.822, -1.095, 13.355], [-6.382, -3.527, 13.296], [-8.947, 6.674, 13.364], [-0.507, 10.565, 13.409], [-9.502, 4.841, 9.549], [-10.341, -4.357, 9.549], [-1.956, -0.484, 9.549], [-4.472, 9.682, 9.549], [-6.987, 7.261, 9.549], [-0.28, 5.325, 9.549], [-2.795, 2.904, 9.549], [-5.31, 0.484, 9.549], [-7.825, -1.936, 9.549], [-1.118, 8.713, 9.549], [-3.633, 6.293, 9.549], [-6.149, 3.873, 9.549], [-8.664, 1.452, 9.549], [-1.397, 1.452, 8.221], [-2.236, 4.841, 8.221], [-4.751, 2.42, 8.221], [-7.266, 0.0, 8.221], [-9.782, -2.42, 8.221], [-3.074, 8.229, 8.221], [-5.59, 5.809, 8.221], [-8.105, 3.388, 8.221], [-10.62, 0.968, 8.221], [-3.913, -0.968, 8.221], [-6.428, -3.388, 8.221], [-8.943, 6.777, 8.221], [-0.559, 10.65, 8.221], [0.0, 0.0, 7.015], [-0.838, 3.388, 7.015], [-3.354, 0.968, 7.015], [-5.869, -1.452, 7.015], [-8.384, -3.873, 7.015], [-1.677, 6.777, 7.015], [-4.192, 4.357, 7.015], [-6.708, 1.936, 7.015], [-9.223, -0.484, 7.015], [-2.515, 10.166, 7.015], [-5.031, 7.745, 7.015], [-7.546, 5.325, 7.015], [-10.061, 2.904, 7.015]]}}], "notes_on_the_results": {"notes": ["in the second cell, the contact's top layer has distorted, by up to 0.15 Å, as in a charge density wave that fits this cell or by the sheet's pull, while the slab's bottom was held flat, so the barriers and the step in the vacuum level include any change that this makes in the contact", "in the slab's own method the sheet's conduction edge lies at −0.02 eV from the Fermi level, so with 0.1 eV of smearing electrons enter that band and hold the Fermi level there; the electron barrier uses HSE06's edge with its spin–orbit shift, which lies at +0.19 eV from that one", "the sheet is bound by over 2 J/m², so mixed states probably fill its gap, and the barriers only say where the free sheet's edges would lie"]}, "run_times": ["starting structure from the learned potential PET-MAD, 2 runs (9 to 114 atoms): 22 to 57 s each on 16 vCPUs (AMD EPYC).", "r²SCAN+rVV10 relaxation in our DFT code (9 atoms): 18 s on 16 vCPUs (AMD EPYC).", "r²SCAN+rVV10 single point in our DFT code (9 atoms): 70 s on 16 vCPUs (Intel Xeon).", "r²SCAN+rVV10 single points on the whole and its two parts in our DFT code (9 atoms): 33 s on 16 vCPUs (AMD EPYC).", "r²SCAN+rVV10 relaxation in our DFT code (114 atoms): 194 s on 60 vCPUs (AMD EPYC).", "r²SCAN+rVV10 single point in our DFT code (114 atoms): 235 s on 60 vCPUs (AMD EPYC).", "r²SCAN+rVV10 single points on the whole and its two parts in our DFT code (114 atoms): 320 s on 60 vCPUs (Intel Xeon)."]}